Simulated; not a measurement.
{"formula": "Cs4BaNp3O12", "space_group": "Im-3m", "property": "electric field gradients and quadrupole couplings", "method": {"name": "r²SCAN+U (U = 1 eV on Np)", "program": "dft", "known_error": "In our tests on 74 crystals, none a known magnet or with a U, 83 quadrupole couplings lay typically 10% from the measured ones, but small ones can be far off, and in four salts with nearly degenerate d orbitals Fe's Mössbauer splittings were mostly 1.6 to 3 times too large."}, "notes": ["The gradients are for atoms at rest. Vzz is the tensor's principal value of largest size. A coupling is the size of eQVzz/h, for the isotope's tabulated quadrupole moment Q (Stone, IAEA, INDC(NDS)-0833, 2021). A site's number counts its element's sites in the structure's order.", "Spin–orbit coupling is left out, which can move the gradients at and beside Np. In our tests it moved some heavy elements' by next to nothing, and Bi's in Bi₂Se₃ by over half.", "The gradients are those of the magnetic state, whose order, uneven filling of the orbitals or slight distortion can give a site a gradient or an asymmetry that the structure's symmetry forbids. Where it makes a site's atoms differ, the largest is given. An NQR line leaves out the hyperfine field of that order, which would split it.", "The remaining notes are on the crystal's structure and ground state.", "The ground state's moments on neptunium are the spins alone, without the orbital moments that spin–orbit coupling brings. The real moments on neptunium, and their order, may be quite different, or they may vanish.", "With spin–orbit coupling a gap in r²SCAN+U is usually too narrow, so it needn't be nearer the real one than the gap without.", "r²SCAN+U can choose the wrong magnetic order, or give one to a crystal that really has none."], "caution": "The crystal's structure or ground state is in some doubt; see the notes after the results.", "values": {"sites": {"Cs": {"Vzz_1e21_V_per_m2": 12.6, "asymmetry": 0.0, "isotope": "133Cs", "quadrupole_coupling_size_MHz": 1.04, "highest_NQR_line_MHz": 0.223}, "Ba": {"Vzz_1e21_V_per_m2": 0.0}, "Np": {"Vzz_1e21_V_per_m2": null}, "O1": {"Vzz_1e21_V_per_m2": 4.52, "asymmetry": 0.0, "Vzz_axis": "along ⟨100⟩ (towards a neighbouring Np)", "isotope": "17O", "quadrupole_coupling_size_MHz": 2.8, "highest_NQR_line_MHz": 0.839}, "O2": {"Vzz_1e21_V_per_m2": 3.69, "asymmetry": 0.0, "Vzz_axis": "along ⟨100⟩ (towards a neighbouring Np)", "isotope": "17O", "quadrupole_coupling_size_MHz": 2.29, "highest_NQR_line_MHz": 0.686}}}, "structure": {"cell": {"a": 8.953}, "sites": [["Cs", "8c", 0.25, 0.25, 0.25], ["Ba", "2a", 0, 0, 0], ["Np", "6b", 0, 0.5, 0.5], ["O", "12d", 0.25, 0, 0.5], ["O", "12e", 0.2896, 0, 0]], "relaxed_in": "r²SCAN+U (U = 1 eV on Np)", "starting_structure": "a calculated one from the Alexandria database"}, "ground_state": {"method": "r²SCAN+U", "program": "dft", "energy_above_hull_meV_per_atom": 49, "magnetic_order": "antiferromagnetic"}, "notes_on_the_results": {"notes": ["In 10²¹ V/m², Vzz comes out as +44.3 (asymmetry 0.00) at Np. That isn't given as a value, since the f shell may be partly filled, and this calculation can't be relied on for which of its orbitals are filled.", "By Löwdin's projections, O1's p orbital along the axis of Vzz holds 1.49 electrons, and the two across it 1.64 each on average; O2's p orbital along the axis of Vzz holds 1.46 electrons, and the two across it 1.59 each on average. These counts move charge from anions to cations, so they compare only between sites with like neighbours, and to about 0.03 electron. In our tests an imbalance of under 0.2 electron followed the gradient poorly.", "The remaining notes are on the crystal's structure and ground state.", "The electrons with a U may settle in several states, and this is the lowest that a search found in this cell.", "The ground state's band edges weren't searched for again with spin–orbit coupling, so its gap with that may be too wide."]}, "run_times": {"this_property": ["r²SCAN+U single point with electric field gradients (40 atoms, 54 k-points, spin-polarised): 22 s on 16 vCPUs (AMD EPYC).", "r²SCAN+U single point (40 atoms, 54 k-points, spin-polarised): 38 s on 16 vCPUs (AMD EPYC).", "Together these used 16 vCPU-minutes."]}}